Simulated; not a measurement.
{"formula": "Cu2ScGaO4", "space_group": "P-3m1", "property": "point defect", "of": {"defect": "O vacancy", "site": ["O", "2d", "1/3", "2/3", 0.4154]}, "method": {"name": "HSE06 supercell at one k-point, with the atoms held where r²SCAN left them after a search in PBEsol, and corrected for its size", "program": "VASP 6.6.1, with our DFT code for the band gap and the permittivities, and pydefect 0.10.1 for the correction", "known_error": "Seven anion vacancies' levels were 0.5 eV from measured ones on average."}, "notes": ["The remaining notes are on the crystal's structure and ground state.", "r²SCAN binds monovalent Cu in oxides too weakly against divalent Cu and the metal, by about 0.1 eV for each Cu atom in our test against measurement. So it makes Cu₂O unstable against CuO and Cu, though the real one is stable.", "r²SCAN puts Cu's and Ag's filled d levels too high, so such a compound's gap is typically 0.8 to 1.5 eV too narrow, and can close."], "caution": "Some of these results are doubtful; see the notes after them.", "values": {"host_band_gap_eV": 2.52, "stable_charges": [2, 1, 0], "further_charges_may_be_stable": true, "transition_levels": [{"charges": "+2/+1", "above_valence_band_eV": 0.36, "below_conduction_band_eV": 2.17}, {"charges": "+1/0", "above_valence_band_eV": 0.76, "below_conduction_band_eV": 1.76}]}, "structure": {"cell": {"a": 3.092, "c": 11.411}, "sites": [["Cu", "2d", "1/3", "2/3", 0.2538], ["Sc", "1a", 0, 0, 0], ["Ga", "1b", 0, 0, 0.5], ["O", "2d", "1/3", "2/3", 0.0937], ["O", "2d", "1/3", "2/3", 0.4154]], "relaxed_in": "r²SCAN", "starting_structure": "a calculated one from the Open Quantum Materials Database"}, "ground_state": {"method": "r²SCAN", "program": "our DFT code", "energy_above_hull_meV_per_atom": 38, "magnetic_order": "none"}, "notes_on_the_results": {"notes": ["Charges from +2 to 0 were calculated, in a supercell of 96 atoms whose images lie 10.7 Å apart. There, at one mean-value k-point, away from Γ, VASP relaxed eight defect structures with PBEsol, and then, with r²SCAN, the best at each charge that the defect held. A relaxation stops, often at its first step in the second functional, once it is predicted to gain under 4 meV more in the first or 8 meV in the second, and that gain is counted. One that runs out of steps may have up to 50 meV left. The size correction (after Kumagai and Oba) uses a static permittivity of 7.4 to 13.1 by axis. Of two sites it is on the one that is lowest at a charge of +2, by 0.37 eV in PBEsol. Its other charges were started only there, and on another site its levels may differ.", "VASP then ran HSE06 on three of the defect's structures and on the perfect cell, with the atoms held. Those are the states that were stable in r²SCAN or might become so, and the hybrid hasn't tested any other charge. The valence-band top is the perfect cell's highest level, moved by r²SCAN's step from its k-point to the true top, and the gap of 2.5 eV is HSE06's by our DFT code.", "As the Fermi level rises through the gap, the defect's charge goes from +2 to +1, then 0. (+2/+1) lies 0.36 eV above the valence-band top and 2.17 eV below the conduction-band bottom. (+1/0) lies 0.76 eV above the valence-band top and 1.76 eV below the conduction-band bottom. No negative state was found to be stable in the gap.", "Counting from the valence-band top, the study from r²SCAN's energies, in the same gap, has (+2/+1) at 0.48 eV; (+1/0) at 0.76 eV.", "At a charge of +2, its nearest Cu (at first 1.84 Å away) moves about 0.05 Å outwards, and its 3 nearest Ga (at first 2.03 Å away) move about 0.2 Å outwards. At a charge of +1, with one unpaired electron, its nearest Cu (at first 1.84 Å away) moves about 0.15 Å inwards, and its 3 nearest Ga (at first 2.03 Å away) move about 0.1 Å outwards. At a charge of 0, its nearest Cu (at first 1.84 Å away) moves about 0.4 Å inwards, and its 3 nearest Ga (at first 2.03 Å away) move about 0.05 Å inwards.", "No run was made at a negative charge, since the search stops where PBEsol shows no level of the defect's own for more electrons, so such a state isn't ruled out.", "HSE06 often makes so wide a gap too narrow, by a few tenths of an eV or, in the widest, by over 2 eV, so levels may lie further from one edge or both than is given, and one just inside the true gap may be missed."]}, "run_times": {"this_property": ["Our DFT code, r²SCAN single point (8 atoms, 144 k-points): 5 s on 4 vCPUs (AMD EPYC).", "Our DFT code, HSE06 single point with band energies (8 atoms, 225 k-points, bands at 3 k-points): 69 s on 16 vCPUs (AMD EPYC).", "Our DFT code, r²SCAN single point with band energies (8 atoms, 225 k-points, bands at 4 k-points): 9 s on 4 vCPUs (AMD EPYC).", "Our DFT code, r²SCAN DFPT Γ-point phonons, permittivity and Born charges with their ground state (8 atoms, 225 k-points, further k-points of its own for the field's response): 17 s on 16 vCPUs (AMD EPYC).", "pydefect, finite-size charge corrections, 9 runs: 2 to 3 s each on 4 vCPUs, summing to 23 s.", "Its runs, timed or not, include those on the perfect crystal, and the semilocal search for the defect's structures."]}}